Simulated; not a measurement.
{"formula": "Ba10Bi3Sb3", "space_group": "P-62m", "property": "relaxed structure and formation energy", "method": {"name": "r²SCAN+rVV10", "program": "dft", "known_error": "On compounds with a large volume per atom in our tests, it missed measured formation enthalpies by 0.06 eV per atom and volumes by 1.7% on average. Its competing phases and elements may have used any of our builds. Put on one zero, their energies agreed within 0.13 meV per atom in nine of ten, but about one magnetic run in fifty ended in another state."}, "notes": ["The values with spin–orbit coupling rest on a further run, with no atom moved and the spins started along c. All the others leave it out.", "Without spin–orbit coupling, which lowers free atoms of Tl, Pb, Bi and Po, the cohesive energy is too high.", "A label such as Ba1 counts that element's sites, in the structure's order.", "The formation energy is relative to bcc Ba, rhombohedral Bi and rhombohedral Sb.", "Our list of phases has no other structure of this formula, so none was compared.", "Its gap is called direct or indirect in the zone of the magnetic cell, which is twice as large as the crystal's primitive cell and folds its bands.", "Without spin–orbit coupling, the gap in r²SCAN+rVV10 of a compound of Pb, Bi or Po can be far wider than the real one, as it is in PbTe and Bi₂Te₃.", "r²SCAN+rVV10 can choose the wrong magnetic order, or give one to a crystal that really has none."], "caution": "Some of these results are doubtful; see the notes after them.", "values": {"formation_energy_eV_per_atom": -1.209, "energy_above_hull_meV_per_atom": 0, "cohesive_energy_eV_per_atom": 3.6, "band_gap_eV": 0.47, "gap_is_direct": false, "least_direct_gap_eV": 0.52, "density_g_per_cm3": 5.67, "volume_Å3_per_atom": 43.26, "magnetic_order": "antiferromagnetic", "kind_of_order_is_decided_in_this_method": true, "net_moment_μB_per_formula_unit": 0.0, "formation_energy_with_spin_orbit_eV_per_atom": -1.202, "band_gap_with_spin_orbit_eV": 0.41, "dimensions_of_bonding": 3, "is_polar": false, "nearest_neighbours_Å": {"Ba–Bi": 3.48, "Ba–Sb": 3.48}, "neighbours": {"Ba1": "3 Bi (2 at 3.48 and 1 at 3.58 Å), 2 Sb at 4.13 Å and 6 Ba (4 at 4.31 and 2 at 4.48 Å)", "Ba2": "3 Sb (2 at 3.48 and 1 at 3.58 Å), 2 Bi at 4.13 Å and 6 Ba (4 at 4.29 and 2 at 4.48 Å)", "Ba3": "3 Sb at 3.67 Å, 3 Bi at 3.70 Å and 8 Ba at 3.85 to 4.31 Å", "Bi": "9 Ba at 3.48 to 4.13 Å", "Sb": "9 Ba (7 at 3.48 to 3.67 and 2 at 4.13 Å)"}, "lowest_mixture_of_other_formulas": [{"formula": "Ba5Sb3", "space_group": "P6_3/mcm", "share_of_atoms": 0.5, "formation_energy_eV_per_atom": -1.262, "structure_is_from": "the Materials Project"}, {"formula": "Ba5Bi3", "space_group": "P6_3/mcm", "share_of_atoms": 0.5, "formation_energy_eV_per_atom": -1.155, "structure_is_from": "the Materials Project"}], "energy_above_that_mixture_meV_per_atom": 0}, "structure": {"cell": {"a": 10.123, "c": 7.8}, "sites": [["Ba", "3f", 0.2557, 0, 0], ["Ba", "3g", 0.7446, 0, 0.5], ["Ba", "4h", "1/3", "2/3", 0.2532], ["Bi", "3f", 0.6092, 0, 0], ["Sb", "3g", 0.3906, 0, 0.5]], "relaxed_in": "r²SCAN+rVV10", "before_relaxation": {"source": "a calculated one from the Alexandria database", "space_group": "P-62m", "cell": {"a": 10.213, "c": 7.952}, "sites": [["Ba", "3f", 0.2549, 0, 0], ["Ba", "3g", 0.7441, 0, 0.5], ["Ba", "4h", "1/3", "2/3", 0.2532], ["Bi", "3f", 0.6084, 0, 0], ["Sb", "3g", 0.3906, 0, 0.5]]}}, "notes_on_the_results": {"notes": ["DFT reaches this structure both by itself and after a learned potential has taken the relaxation's first steps. No distortion of lower symmetry was looked for, except any that an order of spins or orbitals brings, so the crystal may be unstable against one.", "The hull is built from a list of measured and predicted phases of these elements, in the same method. Most of those were relaxed by a learned potential and then loosely by DFT, which in a few left the potential's cell as it was. Unlike the crystal, the competing phases and elements weren't searched for opposed orders of spins that no one atom holds, which could lower some of them.", "Each spin is spread over several atoms or lies between them. The spin density's absolute value adds up to 1.76 μB per formula unit, and the moments within atomic spheres, without their signs, to 0.19. The state that counts as parallel spins has a net moment of 2.00 μB per formula unit.", "Spin–orbit coupling changes the gap by at most a third, and on average narrows the direct gaps by under a third of the least one, so the bands are taken not to be inverted by it. Its band edges weren't searched for again with spin–orbit coupling, so its gap with that may be too wide."]}, "run_times": {"relaxation_and_ground_state": ["The learned potential PET-MAD, first guess at the structure, which DFT may not use (16 atoms): 13 s on 4 vCPUs (Intel Xeon).", "r²SCAN+rVV10 single point, 6 runs (16 atoms): from 17 s (36 k-points, light settings) to 51 s (3×3×3 k-mesh, spin-polarised) on 4 vCPUs (AMD EPYC), summing to 3.6 min.", "r²SCAN+rVV10 single point, 8 runs (spin-polarised, light settings): from 13 s (16 atoms, 4×4×4 k-mesh) to 40 s (32 atoms, 32 k-points) on 16 vCPUs (AMD EPYC), summing to 2.9 min.", "r²SCAN+rVV10 relaxation, 6 runs (16 atoms): from 17 s (3×3×3 k-mesh, spin-polarised, 4 steps) to 49 s (80 k-points, spin-polarised, 6 steps) on 16 vCPUs (AMD EPYC), summing to 2.5 min.", "r²SCAN+rVV10 single point, 17 runs (spin-polarised): from 16 s (16 atoms, 16 k-points, light settings) to 9.5 min (32 atoms, 48 k-points) on 4 vCPUs (Intel Xeon), summing to 36 min.", "r²SCAN+rVV10 single point, 3 runs (32 atoms, spin-polarised): from 4.4 min to 6.3 min (both of those: 144 k-points) on 16 vCPUs (Intel Xeon), summing to 15 min.", "r²SCAN+rVV10 relaxation (32 atoms, 48 k-points, spin-polarised, 3 steps): 1.8 min on 16 vCPUs (Intel Xeon).", "r²SCAN+rVV10 single point with band energies, 3 runs (32 atoms, 48 k-points, spin-polarised): from 78 s (bands at 11 k-points) to 6.3 min (bands at 35 k-points) on 16 vCPUs (Intel Xeon), summing to 10 min.", "r²SCAN+rVV10 single point with band energies (32 atoms, 16 k-points, bands at 9 k-points, spin-polarised): 4.8 min on 4 vCPUs (Intel Xeon).", "r²SCAN+rVV10+SOC single point with band energies (32 atoms, 16 k-points, bands at 9 k-points): 66 min on 16 vCPUs (Intel Xeon).", "Together these used 29 vCPU-hours."]}}